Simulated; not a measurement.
{"formula": "CaSeO4", "space_group": "P2_1/c", "property": "orbital make-up of the electronic states", "method": {"name": "r²SCAN, with Löwdin's projections of the states", "program": "our DFT code", "known_error": "In our tests on 61 crystals, our DFT code and VASP agreed within 0.05 eV on a centre and 1 point on a share nine times in ten, but another choice of orbitals often changes a share by 10 to 60% of itself, and typically moves a centre by 0.1 eV, or by 0.3 for an early metal's d and 0.7 for a metal's p."}, "notes": ["Our DFT code projects the states on free atoms' orbitals, made orthogonal by Löwdin's method, and our own script averages over energy, so counts and shares are approximate.", "A shell's centre is the mean energy of the middle 80% of its filled states, over all its element's atoms, and its marks are the means around their 10% and 90% points. Its count includes its share of the bonds, so a formally empty shell has one too.", "What a shell has below the lowest energy that is counted, as in the 2s bands of N, O and F, is left out, so its count can be short.", "Energies are from the valence-band top, and states are counted down to −12 eV. A shell may have gaps between its marks, so its centre is a mean and needn't be a level. Weight in a distant band can pull a mark far out, and the centre too.", "The shares of the highest filled and the lowest empty state are means over any states that are degenerate with them. Those within 0.3 eV can differ, since a flatter band nearby can outweigh that state.", "The empty d shell of Ca is projected on for the shares, and not for the counts.", "The d shell of Ca is wide enough to take in part of the neighbours' states, so its weight in the filled states can be too high.", "These states are calculated without spin–orbit coupling, which would split Se 4p.", "The remaining notes are on the crystal's structure and ground state.", "A real form can lie above another if it is made at high pressure or temperature. DFT can also misrank two forms, as r²SCAN puts rutile above anatase, and hcp Co above bcc.", "The gap in r²SCAN is typically 20 to 30% too narrow, by our tests."], "caution": "Some of these results are doubtful; see the notes after them.", "values": {"filled_shells": {"Se 4p": {"electrons_per_atom": 1.4, "centre_eV": -5.2, "lower_mark_eV": -5.7, "upper_mark_eV": -3.8}, "O 2p": {"electrons_per_atom": 5.0, "centre_eV": -2.09, "lower_mark_eV": -5.6, "upper_mark_eV": -0.4}}, "shares_within_0.3_eV_of_the_valence_band_top_percent": {"O 2p": 98, "Ca 3d": 1, "the rest": 1}, "shares_within_0.3_eV_of_the_conduction_band_bottom_percent": {"O 2p": 32, "Ca 3d": 1, "the rest": 66}, "shares_of_the_highest_filled_state_percent": {"O 2p": 98, "Ca 3d": 1, "the rest": 1}, "shares_of_the_lowest_empty_state_percent": {"O 2p": 29, "Ca 3d": 1, "the rest": 70}}, "structure": {"cell": {"a": 6.691, "b": 7.088, "c": 8.316, "beta": 127.12}, "sites": [["Ca", "4e", 0.1876, 0.149, 0.2788], ["Se", "4e", 0.3107, 0.6621, 0.195], ["O", "4e", 0.1197, 0.6546, 0.607], ["O", "4e", 0.1772, 0.5008, 0.2438], ["O", "4e", 0.3432, 0.6018, 0.0208], ["O", "4e", 0.3993, 0.2095, 0.1131]], "relaxed_in": "r²SCAN", "starting_structure": "a calculated one from the Materials Project"}, "ground_state": {"method": "r²SCAN", "program": "our DFT code", "energy_above_hull_meV_per_atom": 8, "magnetic_order": "none"}, "notes_on_the_results": {"notes": ["The rest of the states lies in shells that aren't named, such as most elements' outer s, or in no orbital, as between the atoms. At the conduction-band bottom it is so large that the named shells are a poor description. Most metals' empty p shells aren't projected on, so their neighbours' counts and shares take in part of that weight.", "The remaining notes are on the crystal's structure and ground state.", "The crystal lies 8 meV per atom above another structure of this formula, one from the Materials Project in space group Cmce."]}, "run_times": {"this_property": ["Our DFT code, r²SCAN single point with density of states, 2 runs (24 atoms, 4×4×4 k-mesh, 648-point k-mesh for the density of states): 45 to 52 s each on 16 vCPUs (AMD EPYC).", "Of these, the runs added for the analysis of the shells (methods run: r²SCAN) used 14 vCPU-minutes.", "Of these, the runs added for the analysis of the band edges (methods run: r²SCAN) used 12 vCPU-minutes.", "A calculation may also rest on runs that weren't added for it."]}}